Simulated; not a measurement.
{"formula": "BaAg2SeS", "space_group": "I4cm", "property": "band gap", "method": {"name": "HSE06, without phonons or spin–orbit coupling, but for the values that name the coupling", "program": "dft", "known_error": "In our tests on 80 compounds of Cu or Ag, HSE06 missed the measured gap by 0.35 eV on average, and was usually too narrow."}, "notes": ["HSE06's band edges were sought on its k-mesh, at points where the ground state's bands lie at or near their edges, and where its own levels pointed to a narrower gap. So a place that symmetry doesn't fix is usually taken from those bands, and is only rough.", "Coordinates of k are in the reciprocal axes of the conventional cell."], "structure": {"cell": {"a": 6.479, "c": 12.807}, "sites": [["Ag", "8c", 0.1612, 0.6612, 0], ["Ba", "4a", 0, 0, 0.2119], ["Se", "4b", 0.5, 0, 0.1787], ["S", "4a", 0, 0, 0.449]], "relaxed_in": "r²SCAN+rVV10", "starting_structure": "a calculated one from the Alexandria database"}, "values": {"band_gap_eV": 1.69, "gap_type": "indirect", "valence_top_at": "near k = (0.36, 0, 1)", "conduction_bottom_at": "Γ", "least_direct_gap_eV": 1.72, "least_direct_gap_at": "Γ", "band_gap_with_spin_orbit_eV": 1.67}, "ground_state": {"method": "r²SCAN+rVV10", "program": "dft", "energy_above_hull_meV_per_atom": 79, "band_gap_eV": 1.04, "magnetic_order": "none"}, "notes_on_the_results": {"notes": ["The gap with spin–orbit coupling is HSE06's, less the 0.02 eV that the coupling takes from the gap in r²SCAN on this structure."]}, "run_times": {"this_property": ["HSE06 single point with band energies (10 atoms, 75 k-points, bands at 4 k-points): 69 s on 16 vCPUs (AMD EPYC).", "r²SCAN single point, 2 runs (10 atoms): 12 s (32 k-points) and 19 s (147 k-points) on 4 vCPUs (AMD EPYC).", "r²SCAN single point with band energies, 2 runs (10 atoms, 32 k-points): 14 s (bands at 10 k-points) and 28 s (bands at 39 k-points) on 4 vCPUs (AMD EPYC).", "r²SCAN+SOC single point with band energies (10 atoms, 32 k-points, with a search for the band edges over many further k-points): 49 s on 16 vCPUs (AMD EPYC).", "Together these used 36 vCPU-minutes.", "Of these, the runs added for a study of the band edges with spin–orbit coupling (methods run: r²SCAN, r²SCAN+SOC) used 18 vCPU-minutes.", "A calculation may also rest on runs that weren't added for it."]}}